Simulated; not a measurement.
{"material": "amorphous SiO₂/largely crystalline HfO₂ with an oxide layer of 75% Be and 25% Li", "family": "dipole layers between amorphous silica and largely crystalline hafnia", "design": {"dopant": "Li", "codopant": "Be", "share": 75}, "added_cations_1e14_per_cm2": {"Be": 5.44, "Li": 1.81}, "method": "Learned potentials made this structure. NEP89 quenched the two films, and PET-MAD relaxed them, and then, with every mass set to 25 u, melted the middle of the stack at 5000 K, held it at 3200 K for 4.5 ps, cooled it to 1400 K in 9 ps and then to 100 K, and relaxed it. r²SCAN at 500 eV (PAW, Γ point, dipole correction) then relaxed it for up to 12 steps, towards 0.12 eV/Å. Atoms tagged 0 stayed where the potentials put them, and those tagged 2 moved as one body. The undoped stacks' and crystalline oxides' values were calculated beforehand in the DFT code, with the same PAW files. A threshold shift is the vacuum step of a blank, which is the same stack with a layer of HfO₂, less this stack's.", "check_against_measurements": "This method missed its check: for six elements, differences between mean shifts were 0.32 V off, where 0.25 was allowed and predicting no change gives 0.44. That supports a large change's direction, and not its size. The other quantities are unchecked. No measured shift was compared for Be. No measured shift was compared for Li.", "limits": "There is no silicon channel, gate metal or fixed charge, and the layer was put at the interface by hand. The potentials have no explicit long-range electrostatics. PET-MAD's energies favour large dipoles more than r²SCAN's do, so it probably exaggerates differences between layers. The slab's free faces can set its gap. The melt's height is fixed by an assumed volume for each oxide, which the added thickness mostly repeats.", "note": "This is one small glass. Its step scatters from glass to glass by 0.6 to 1.2 V, depending on the layer, so only the mean of many is a prediction. A state's shares are as the DFT code divides it among the atoms, and another division would give other shares.", "zero_of_the_shifts": "The blank only adds HfO₂ to HfO₂, which should shift nothing, yet its vacuum step lies 0.26 ± 0.05 V from that of the stack with no layer, for an unknown cause. So the zero of these shifts is unsure by about that much, and those from the blank were mostly more negative than the measured ones. This layer's mean shift is negative from the blank and positive from the stack with no layer, so the calculation doesn't show which way it moves a threshold.", "threshold_shift_of_all_cells_V": {"mean": -0.21, "standard_error": 0.079, "cells": 128, "mean_from_the_stack_with_no_layer": 0.055}, "r2SCAN": {"vacuum_step_hafnia_less_silica_eV": -0.231, "slab_gap_eV": 4.246, "highest_filled_state_shares": {"Si": 0.0, "O": 0.95, "Hf": 0.04, "Be": 0.0, "Li": 0.0}, "lowest_empty_state_shares": {"Si": 0.03, "O": 0.42, "Hf": 0.52, "Be": 0.02, "Li": 0.01}, "threshold_shift_V": -1.242, "largest_force_left_eV_per_angstrom": 0.085, "dopants": {"Be": {"effective_coordination_number": 3.08, "oxygen_bond_angstrom": 1.559, "share_of_its_oxygens_on_Si": 0.41, "share_of_its_oxygens_on_Hf": 0.71}, "Li": {"effective_coordination_number": 3.57, "oxygen_bond_angstrom": 2.032, "share_of_its_oxygens_on_Si": 0.62, "share_of_its_oxygens_on_Hf": 0.5}}, "Si_O_Si_bridges": 42, "oxygens_on_one_Si": 12, "O_O_bonds": 0}, "structure_from_the_learned_potentials": {"cell_angstrom": [10.5, 10.5, 27.0], "elements": "Si Si O O O O O Si O O Si O O O Si O O O Si O O Si Si O O O O Si O O O O Si O Si O Si O Si O O O O O Si O Si Si Si O O Si Si O O O O O O Si O O O O O Si O Si Si O Si O O O O Hf O Hf Hf Hf O O O O O O Hf Hf Hf O O O Hf Hf Hf O O O O O Hf O O O O Hf Hf O O Hf O Hf O O O Hf Hf O O O Hf Hf O O Hf O Hf Hf O Hf O Hf O O O O O O O O O O O O O Be Be Be O Be O O Be O O Li Be O Li", "tags": "000111010100000011001001000110110001111011011111100000000101101100010110222122122112112112122112112122221111222212121212121111222122111111112222111111111111111", "positions_angstrom": [[7.484, 8.54, 5.972], [7.099, 0.85, 5.96], [1.597, 6.34, 5.629], [7.249, 8.406, 11.822], [4.218, 3.733, 9.717], [8.225, 0.239, 11.524], [4.735, 9.194, 8.638], [1.813, 9.37, 11.393], [6.748, 2.186, 5.094], [9.876, 2.02, 10.982], [2.865, 2.581, 6.097], [6.34, 3.605, 7.204], [8.898, 7.745, 6.018], [1.711, 3.65, 5.66], [1.023, 4.974, 6.271], [5.766, 0.5, 6.86], [1.12, 6.41, 10.299], [9.088, 2.989, 14.521], [5.43, 6.338, 5.735], [4.28, 2.982, 5.456], [6.297, 2.536, 11.071], [6.027, 9.98, 8.11], [9.657, 0.68, 7.79], [7.157, 4.168, 15.951], [5.428, 6.012, 7.35], [2.886, 7.628, 7.586], [1.308, 4.886, 7.873], [4.14, 0.769, 11.507], [9.255, 8.225, 13.76], [9.919, 5.189, 6.079], [6.758, 10.283, 9.538], [3.306, 6.069, 11.667], [6.574, 5.019, 7.987], [10.076, 2.051, 8.585], [5.82, 3.424, 5.663], [1.703, 2.869, 9.955], [6.875, 9.852, 11.124], [5.416, 10.306, 11.679], [1.793, 6.446, 11.787], [6.456, 7.503, 5.306], [3.75, 1.198, 9.978], [10.087, 4.48, 9.68], [7.07, 8.876, 7.52], [1.585, 8.04, 12.352], [5.615, 3.891, 10.536], [6.538, 4.823, 9.576], [7.549, 2.828, 15.009], [7.624, 8.26, 13.486], [9.624, 0.391, 10.7], [3.097, 2.569, 7.696], [2.08, 8.963, 5.5], [1.762, 10.338, 6.33], [2.645, 7.499, 5.982], [8.332, 1.097, 6.98], [2.472, 10.2, 7.774], [7.482, 9.965, 5.16], [10.321, 6.966, 8.03], [2.483, 8.878, 10.0], [4.007, 6.961, 5.292], [0.462, 5.73, 9.002], [2.813, 10.448, 12.117], [2.395, 1.121, 5.576], [9.493, 10.297, 9.163], [4.192, 2.007, 12.547], [0.201, 0.15, 6.66], [9.241, 6.435, 6.908], [7.943, 5.784, 7.6], [0.093, 2.932, 9.802], [3.154, 8.936, 8.508], [0.365, 10.069, 11.316], [3.17, 2.587, 9.308], [5.884, 4.93, 5.008], [5.649, 4.223, 19.976], [5.652, 7.724, 19.969], [8.177, 0.73, 20.17], [5.858, 7.922, 17.702], [8.174, 7.728, 20.167], [4.393, 0.724, 21.553], [0.695, 0.75, 17.569], [9.643, 4.226, 21.565], [2.923, 7.72, 20.16], [1.844, 8.706, 15.492], [1.145, 3.856, 15.998], [0.402, 0.736, 19.972], [6.635, 2.668, 13.712], [4.408, 5.763, 14.091], [4.394, 4.222, 21.559], [0.264, 4.012, 14.257], [8.34, 6.037, 16.124], [5.683, 2.476, 21.933], [4.002, 1.054, 17.306], [0.398, 4.224, 19.982], [9.643, 7.727, 21.554], [3.504, 4.972, 15.753], [6.015, 4.276, 17.818], [3.243, 2.47, 21.988], [5.291, 6.008, 16.34], [7.23, 1.515, 15.958], [0.434, 9.478, 21.916], [0.981, 5.738, 13.022], [1.811, 9.474, 20.449], [0.401, 7.722, 19.972], [2.927, 0.727, 20.163], [3.244, 9.472, 21.974], [6.761, 6.04, 18.342], [7.913, 0.873, 17.73], [0.339, 4.044, 17.864], [2.003, 6.272, 15.657], [8.493, 5.982, 21.987], [9.646, 0.728, 21.557], [5.654, 0.734, 19.974], [1.807, 2.474, 20.462], [7.763, 7.849, 16.754], [5.682, 9.475, 21.921], [9.25, 5.076, 17.53], [7.059, 5.976, 20.458], [2.776, 1.646, 14.166], [8.174, 4.227, 20.179], [5.32, 9.072, 16.109], [3.244, 5.977, 21.985], [1.7, 7.532, 17.358], [7.062, 9.478, 20.457], [6.94, 2.572, 18.36], [3.699, 3.138, 14.963], [3.408, 9.854, 16.431], [1.59, 5.741, 18.278], [4.392, 7.721, 21.548], [1.806, 5.971, 20.461], [8.496, 9.477, 21.985], [0.497, 7.437, 14.478], [0.433, 5.978, 21.933], [7.059, 2.478, 20.464], [1.694, 9.556, 18.136], [3.692, 8.017, 17.557], [1.312, 2.646, 13.318], [9.697, 2.146, 17.763], [6.889, 9.658, 18.327], [1.85, 2.427, 18.281], [6.887, 9.559, 14.063], [9.462, 10.1, 17.215], [8.495, 2.476, 21.992], [5.682, 5.975, 21.925], [0.435, 2.474, 21.936], [2.923, 4.223, 20.176], [10.224, 7.588, 16.481], [5.61, 9.816, 14.791], [5.599, 2.89, 12.588], [5.645, 6.339, 14.789], [7.0, 6.883, 14.244], [9.116, 8.618, 16.884], [4.114, 3.791, 17.449], [1.757, 0.855, 15.842], [3.364, 2.366, 17.713], [9.719, 5.754, 14.756], [5.332, 4.477, 12.036], [5.121, 1.653, 15.859], [4.327, 5.481, 12.581], [4.267, 0.214, 14.697], [7.849, 2.119, 12.104]]}, "structure_after_r2SCAN": {"cell_angstrom": [10.5, 10.5, 27.0], "elements": "Si Si O O O O O Si O O Si O O O Si O O O Si O O Si Si O O O O Si O O O O Si O Si O Si O Si O O O O O Si O Si Si Si O O Si Si O O O O O O Si O O O O O Si O Si Si O Si O O O O Hf O Hf Hf Hf O O O O O O Hf Hf Hf O O O Hf Hf Hf O O O O O Hf O O O O Hf Hf O O Hf O Hf O O O Hf Hf O O O Hf Hf O O Hf O Hf Hf O Hf O Hf O O O O O O O O O O O O O Be Be Be O Be O O Be O O Li Be O Li", "tags": "000111010100000011001001000110110001111011011111100000000101101100010110222122122112112112122112112122221111222212121212121111222122111111112222111111111111111", "positions_angstrom": [[7.484, 8.54, 5.972], [7.099, 0.85, 5.96], [1.597, 6.34, 5.629], [7.249, 8.474, 11.69], [4.205, 3.812, 9.658], [8.198, 0.336, 11.488], [4.735, 9.194, 8.638], [1.813, 9.489, 11.345], [6.748, 2.186, 5.094], [9.858, 2.08, 10.969], [2.865, 2.581, 6.097], [6.34, 3.605, 7.204], [8.898, 7.745, 6.018], [1.711, 3.65, 5.66], [1.023, 4.974, 6.271], [5.766, 0.5, 6.86], [1.133, 6.474, 10.242], [9.086, 3.239, 14.316], [5.43, 6.338, 5.735], [4.28, 2.982, 5.456], [6.292, 2.626, 11.008], [6.027, 9.98, 8.11], [9.657, 0.68, 7.79], [7.196, 4.465, 15.758], [5.428, 6.012, 7.35], [2.886, 7.628, 7.586], [1.308, 4.886, 7.873], [4.141, 0.863, 11.443], [9.263, 8.428, 13.607], [9.919, 5.189, 6.079], [6.758, 10.369, 9.496], [3.386, 6.293, 11.507], [6.574, 5.019, 7.987], [10.076, 2.051, 8.585], [5.82, 3.424, 5.663], [1.704, 2.9, 9.935], [6.86, 9.943, 11.08], [5.392, 10.378, 11.613], [1.861, 6.582, 11.691], [6.456, 7.503, 5.306], [3.771, 1.246, 9.904], [10.09, 4.508, 9.678], [7.07, 8.876, 7.52], [1.6, 8.159, 12.29], [5.596, 3.97, 10.486], [6.55, 4.895, 9.569], [7.57, 3.105, 14.858], [7.64, 8.433, 13.355], [9.601, 0.457, 10.678], [3.097, 2.569, 7.696], [2.08, 8.963, 5.5], [1.762, 10.338, 6.33], [2.645, 7.499, 5.982], [8.332, 1.097, 6.98], [2.472, 10.2, 7.774], [7.482, 9.965, 5.16], [10.321, 6.966, 8.03], [2.473, 8.921, 9.983], [4.007, 6.961, 5.292], [0.464, 5.746, 8.992], [2.8, 10.575, 12.044], [2.395, 1.121, 5.576], [9.475, 10.305, 9.158], [4.177, 2.162, 12.393], [0.201, 0.15, 6.66], [9.241, 6.435, 6.908], [7.943, 5.784, 7.6], [0.094, 2.959, 9.79], [3.154, 8.936, 8.508], [0.361, 10.16, 11.279], [3.172, 2.639, 9.292], [5.884, 4.93, 5.008], [5.716, 4.562, 19.744], [5.718, 8.063, 19.737], [8.243, 1.069, 19.938], [5.902, 8.237, 17.494], [8.24, 8.067, 19.935], [4.459, 1.062, 21.321], [0.725, 1.053, 17.386], [9.709, 4.565, 21.333], [2.989, 8.059, 19.928], [1.872, 9.024, 15.295], [1.255, 4.173, 15.778], [0.469, 1.075, 19.74], [6.605, 2.87, 13.611], [4.406, 6.024, 13.938], [4.461, 4.56, 21.327], [0.277, 4.25, 14.078], [8.378, 6.341, 15.956], [5.749, 2.814, 21.701], [4.046, 1.35, 17.066], [0.465, 4.563, 19.75], [9.709, 8.066, 21.322], [3.46, 5.221, 15.584], [6.031, 4.601, 17.613], [3.31, 2.808, 21.756], [5.264, 6.266, 16.197], [7.272, 1.787, 15.79], [0.501, 9.817, 21.684], [1.084, 5.857, 12.914], [1.878, 9.813, 20.217], [0.467, 8.061, 19.739], [2.993, 1.066, 19.931], [3.31, 9.81, 21.742], [6.853, 6.359, 18.094], [7.958, 1.195, 17.555], [0.41, 4.353, 17.656], [2.024, 6.607, 15.492], [8.56, 6.321, 21.755], [9.713, 1.066, 21.325], [5.72, 1.073, 19.742], [1.874, 2.813, 20.23], [7.808, 8.176, 16.52], [5.749, 9.814, 21.689], [9.335, 5.379, 17.33], [7.125, 6.315, 20.226], [2.76, 1.916, 14.01], [8.241, 4.566, 19.947], [5.365, 9.343, 15.886], [3.311, 6.315, 21.753], [1.728, 7.858, 17.196], [7.128, 9.817, 20.225], [7.007, 2.923, 18.137], [3.721, 3.413, 14.741], [3.449, 10.135, 16.22], [1.684, 6.045, 18.057], [4.458, 8.06, 21.316], [1.873, 6.31, 20.229], [8.562, 9.816, 21.753], [0.554, 7.69, 14.337], [0.5, 6.317, 21.701], [7.125, 2.816, 20.232], [1.753, 9.881, 17.944], [3.732, 8.338, 17.355], [1.296, 2.868, 13.127], [9.759, 2.482, 17.544], [6.94, 9.972, 18.106], [1.909, 2.737, 18.058], [6.901, 9.775, 13.831], [9.502, 10.416, 17.027], [8.562, 2.815, 21.76], [5.749, 6.314, 21.693], [0.501, 2.812, 21.704], [2.99, 4.562, 19.944], [10.266, 7.911, 16.309], [5.63, 10.072, 14.571], [5.566, 3.031, 12.511], [5.634, 6.569, 14.67], [7.005, 7.083, 14.125], [9.15, 8.946, 16.665], [4.14, 4.062, 17.237], [1.772, 1.15, 15.661], [3.406, 2.653, 17.481], [9.771, 6.003, 14.604], [5.302, 4.593, 11.956], [5.156, 1.936, 15.595], [4.373, 5.689, 12.454], [4.295, 0.481, 14.479], [7.837, 2.236, 12.068]]}, "run_times": ["melt and quench of 2 cells with the learned potential PET-MAD, 64 runs (159 atoms): 2,230 to 5,603 s each on 4 vCPUs (AMD EPYC, Intel Xeon).", "r²SCAN relaxation, 128 runs (159 atoms): 107 to 1,411 s each on 16 vCPUs (AMD EPYC, Intel Xeon).", "HSE06 single point, 4 runs (159 atoms): 487 to 757 s each on 16 vCPUs (AMD EPYC, Intel Xeon)."]}